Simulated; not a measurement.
{"material": "VPt on 3C-SiC(110)", "family": "contacts to silicon carbide", "design": {"semiconductor": "3C-SiC", "face": "(110)", "contact": "VPt"}, "name": "VPt on 3C-SiC(110)", "semiconductor": "3C-SiC", "semiconductor_face": "(110)", "contact": "VPt", "contact_structure": "relaxed from COD 1538690", "contact_space_group": "P4/mmm", "spin": "none, so any magnetic order is left out", "terminating_element": null, "segregated_element": null, "method": "Periodic cells of alternating semiconductor and contact, each with two interfaces and its own orientation of the contact, which takes the strain. The learned potential PET-MAD chose each cell's endings and arrangement. Our DFT code then relaxed all but the semiconductor's middle in r²SCAN (PAW, 480 eV). A barrier joins r²SCAN's Fermi level to the bulk's HSE06 band edges through the electrostatic potential in that middle, with spin–orbit coupling in the valence edge. It and the interface energy are means of the cell's two interfaces. The interface energy is against the bulk semiconductor and the strained contact, whose strain energy is the learned potential's, at the chemical potentials given, which are in the middle of any range that is left free, and against the pure element for any added atoms. That with no reservoir has each cell at the potentials that favour it least, of those that the two crystals allow. A relaxation has settled once its forces are under 0.12 eV/Å and the next step promises under 0.03 eV, or once they are under 0.35 eV/Å and two steps have gained under 0.03 eV.", "check_against_measurements": {"summary": "This method failed its comparison with measurements on such contacts. Against 8 published barriers of cleanly laid or reacted contacts on bare 6H-SiC, it was 0.39 eV off (root mean square), and 0.18 eV too high on average. Seven more, on oxygen-covered 3C-SiC, were 0.71 eV too low. Over all 15, the difference between two contacts was 0.51 eV off, which is worse than the 0.41 eV of predicting none, and had the right sign in only 12 of 23 pairs that differ by 0.2 eV or more. Most compounds, and interface energies, are unchecked. The calculated gaps are 0.11 to 0.14 eV under the measured ones in Hara's thesis (Kyoto University). So these values are this method's, and aren't known to be a real contact's.", "properties": {}}, "notes": ["with one cell, the barrier is that of the arrangement found, and another search could give a different one", "every interface is clean and at 0 K; the search lets the outer 3 to 4 Å of each crystal mix, which for a reactive metal can take up most or all of the contact, as that may be only 11 Å thick", "the search is short and can miss the lowest arrangement, and the barriers have no image lowering or band bending", "the k-mesh is shifted to leave out the zone's centre, so states at a band's very edge aren't sampled; a negative barrier means that the Fermi level lies in the band, and its size is rough", "VASP supplied the band edges' small steps from the k-mesh to the true extrema, and the spin–orbit shift"], "electron_barrier_eV": 0.69, "hole_barrier_eV": 1.54, "hse06_band_gap_eV": 2.22, "interface_energy_J_per_m2": 2.18, "interface_energy_with_no_reservoir_J_per_m2": 2.88, "values_are": "means over the cells", "cells_without_a_result": 0, "barrier_standard_error_eV": 0.27, "barrier_standard_error_is": "from the 0.27 eV by which such a contact's cells usually scatter", "chemical_potentials_against_the_elements_eV": {"Si": -0.36, "C": -0.36, "V": -0.62, "Pt": -0.62}, "cells": [{"contact_face": "(100)", "contact_strains_percent": [-0.7, -2.9], "area_angstrom2": 40.2, "formula": "C43Pt24Si46V20", "electron_barrier_eV": 0.69, "hole_barrier_eV": 1.54, "interface_energy_J_per_m2": 2.18, "k_mesh": [6, 4, 1], "largest_force_eV_per_angstrom": 0.071, "relaxation_settled": true, "thickest_mixed_layer_angstrom": 0.6, "contact_atoms": 44, "contact_atoms_over_3.6_angstrom_from_the_semiconductors": 29, "structure_from_the_learned_potential": {"lattice_angstrom": [[3.079, 4.354, 0.0], [-6.157, 4.354, 0.0], [-2.688, 0.811, 39.05]], "species": ["Pt", "Pt", "Pt", "Pt", "V", "V", "V", "V", "Pt", "Pt", "Pt", "Pt", "Si", "C", "Si", "C", "Si", "Si", "Si", "C", "Si", "C", "C", "Si", "C", "C", "C", "Si", "Si", "C", "Si", "Si", "C", "Si", "C", "Si", "C", "Si", "C", "Si", "C", "Si", "C", "Si", "C", "Si", "C", "Si", "C", "Si", "C", "Si", "C", "Si", "C", "Si", "C", "Si", "C", "Si", "C", "Si", "C", "Si", "C", "Si", "C", "Si", "C", "Si", "C", "Si", "C", "Si", "C", "Si", "C", "Si", "C", "Si", "C", "Si", "C", "Si", "C", "Si", "Si", "C", "C", "C", "Si", "C", "C", "Si", "Si", "C", "Si", "Si", "C", "Si", "Pt", "Si", "Pt", "Pt", "Pt", "V", "V", "V", "V", "Pt", "Pt", "Pt", "Pt", "V", "V", "V", "V", "Pt", "Pt", "Pt", "Pt", "V", "V", "V", "V", "Pt", "Pt", "Pt", "Pt", "V", "V", "V", "V"], "cartesian_positions_angstrom": [[-3.479, 7.332, -16.094], [-5.061, 5.175, -16.114], [-0.208, 5.018, -15.945], [-1.742, 2.858, -15.958], [-4.155, 2.981, -14.803], [-2.713, 5.067, -14.778], [-1.289, 1.059, -14.192], [-0.02, 3.022, -13.815], [-3.41, 7.517, -13.486], [-4.898, 5.245, -13.42], [-0.716, 5.355, -13.2], [-2.966, 3.587, -12.312], [-1.37, 2.031, -11.711], [0.012, 3.271, -11.606], [-4.664, 6.488, -11.443], [-3.129, 7.488, -11.4], [-1.574, 6.553, -11.416], [-3.073, 4.394, -10.05], [0.0, 4.345, -10.079], [-1.539, 1.074, -10.073], [3.059, 4.329, -9.999], [-1.505, 5.45, -9.931], [-4.657, 5.4, -9.935], [-1.536, 2.184, -8.519], [-3.07, 3.275, -8.501], [0.003, 3.268, -8.503], [-3.09, 7.606, -8.448], [1.529, 2.168, -8.439], [-1.534, 6.545, -8.431], [-1.541, 1.095, -6.959], [0.001, 4.354, -6.948], [-3.074, 4.356, -6.937], [-1.535, 5.445, -6.913], [-0.006, -0.0, -6.922], [-4.621, 5.435, -6.911], [-1.539, 6.533, -5.381], [-3.077, 3.266, -5.395], [-4.619, 6.53, -5.382], [-3.082, 7.619, -5.383], [-1.539, 2.176, -5.401], [0.001, 3.268, -5.398], [-3.079, 4.354, -3.848], [-1.539, 5.442, -3.848], [-6.157, 4.354, -3.848], [-4.618, 5.442, -3.848], [0.0, 4.354, -3.848], [-1.539, 1.088, -3.848], [-1.539, 6.531, -2.309], [-3.079, 3.265, -2.309], [-4.618, 6.531, -2.309], [-3.079, 7.619, -2.309], [-1.539, 2.177, -2.309], [0.0, 3.265, -2.309], [-3.079, 4.354, -0.77], [-1.539, 5.442, -0.77], [-6.157, 4.354, -0.77], [-4.618, 5.442, -0.77], [0.0, 4.354, -0.77], [-1.539, 1.088, -0.77], [-1.539, 6.531, 0.77], [-3.079, 3.265, 0.77], [-4.618, 6.531, 0.77], [-3.079, 7.619, 0.77], [-1.539, 2.177, 0.77], [0.0, 3.265, 0.77], [-3.079, 4.354, 2.309], [-1.539, 5.442, 2.309], [-6.157, 4.354, 2.309], [-4.618, 5.442, 2.309], [0.0, 4.354, 2.309], [-1.539, 1.088, 2.309], [-1.539, 6.531, 3.848], [-3.079, 3.265, 3.848], [-4.618, 6.531, 3.848], [-3.079, 7.619, 3.848], [-1.539, 2.177, 3.848], [0.0, 3.265, 3.848], [-3.085, 4.35, 5.381], [-1.544, 5.433, 5.384], [-6.151, 4.36, 5.394], [-4.615, 5.454, 5.399], [-0.002, 4.349, 5.392], [-1.539, 1.082, 5.384], [-1.54, 2.165, 6.916], [-3.089, 3.24, 6.905], [-1.548, 6.514, 6.919], [1.547, 2.206, 6.94], [-0.009, 3.267, 6.946], [-3.064, 7.628, 6.953], [-4.572, 5.476, 8.456], [-3.11, 4.315, 8.438], [1.53, 5.416, 8.449], [-1.586, 5.391, 8.454], [-6.121, 4.396, 8.495], [0.008, 4.334, 8.52], [-3.153, 3.142, 9.89], [-1.685, 6.544, 9.916], [-1.558, 2.177, 9.95], [0.006, 3.214, 10.007], [1.314, 1.867, 10.197], [-2.858, 8.508, 10.981], [-3.634, 3.731, 11.598], [-2.888, 5.942, 11.892], [-0.039, 3.741, 12.069], [-1.584, 1.543, 12.167], [0.804, 1.475, 13.3], [2.332, 3.725, 13.43], [-0.702, 6.037, 13.472], [-2.249, 3.76, 13.562], [-3.062, 5.957, 14.733], [0.067, 3.744, 14.769], [-4.606, 3.784, 14.787], [-1.469, 1.559, 14.854], [-2.272, 3.755, 16.187], [0.819, 1.586, 16.145], [-0.729, 5.929, 16.165], [2.354, 3.748, 16.174], [-3.052, 5.944, 17.525], [0.063, 3.743, 17.522], [-4.592, 3.769, 17.547], [-1.475, 1.566, 17.546], [-2.268, 3.756, 18.86], [0.814, 1.578, 18.929], [-0.732, 5.93, 18.852], [2.352, 3.752, 18.927], [-3.04, 5.935, 20.283], [0.038, 3.757, 20.243], [-4.577, 3.758, 20.286], [-1.504, 1.58, 20.245], [-2.264, 3.767, 21.56], [0.807, 1.571, 21.697], [-0.741, 5.925, 21.561], [2.364, 3.75, 21.714]]}, "structure_relaxed_in_r2scan": {"lattice_angstrom": [[3.079, 4.354, 0.0], [-6.157, 4.354, 0.0], [-2.653, 0.889, 39.028]], "species": ["Pt", "Pt", "Pt", "Pt", "V", "V", "V", "V", "Pt", "Pt", "Pt", "Pt", "Si", "C", "Si", "C", "Si", "Si", "Si", "C", "Si", "C", "C", "Si", "C", "C", "C", "Si", "Si", "C", "Si", "Si", "C", "Si", "C", "Si", "C", "Si", "C", "Si", "C", "Si", "C", "Si", "C", "Si", "C", "Si", "C", "Si", "C", "Si", "C", "Si", "C", "Si", "C", "Si", "C", "Si", "C", "Si", "C", "Si", "C", "Si", "C", "Si", "C", "Si", "C", "Si", "C", "Si", "C", "Si", "C", "Si", "C", "Si", "C", "Si", "C", "Si", "C", "Si", "Si", "C", "C", "C", "Si", "C", "C", "Si", "Si", "C", "Si", "Si", "C", "Si", "Pt", "Si", "Pt", "Pt", "Pt", "V", "V", "V", "V", "Pt", "Pt", "Pt", "Pt", "V", "V", "V", "V", "Pt", "Pt", "Pt", "Pt", "V", "V", "V", "V", "Pt", "Pt", "Pt", "Pt", "V", "V", "V", "V"], "cartesian_positions_angstrom": [[-3.436, 7.281, -16.101], [-4.992, 5.106, -16.111], [-0.222, 4.98, -15.969], [-1.822, 2.867, -15.964], [-4.123, 2.969, -14.764], [-2.698, 5.063, -14.71], [-1.236, 0.975, -14.317], [-0.042, 2.961, -13.8], [-3.38, 7.477, -13.457], [-4.89, 5.225, -13.425], [-0.618, 5.344, -13.207], [-2.969, 3.609, -12.268], [-1.402, 2.037, -11.7], [-0.002, 3.281, -11.615], [-4.664, 6.5, -11.458], [-3.121, 7.485, -11.383], [-1.573, 6.515, -11.444], [-3.08, 4.392, -10.02], [-0.003, 4.34, -10.071], [-1.536, 1.065, -10.076], [3.066, 4.327, -9.99], [-1.508, 5.443, -9.932], [-4.658, 5.405, -9.939], [-1.535, 2.178, -8.517], [-3.072, 3.269, -8.491], [0.002, 3.266, -8.497], [-3.089, 7.604, -8.441], [1.529, 2.171, -8.442], [-1.535, 6.541, -8.43], [-1.54, 1.092, -6.954], [-0.002, 4.355, -6.947], [-3.075, 4.356, -6.934], [-1.538, 5.444, -6.91], [-0.004, -0.002, -6.922], [-4.621, 5.435, -6.912], [-1.54, 6.532, -5.38], [-3.079, 3.266, -5.392], [-4.619, 6.529, -5.383], [-3.082, 7.619, -5.382], [-1.54, 2.177, -5.4], [0.002, 3.267, -5.398], [-3.079, 4.354, -3.848], [-1.539, 5.442, -3.848], [-6.157, 4.354, -3.848], [-4.618, 5.442, -3.848], [0.0, 4.354, -3.848], [-1.539, 1.088, -3.848], [-1.539, 6.531, -2.309], [-3.079, 3.265, -2.309], [-4.618, 6.531, -2.309], [-3.079, 7.619, -2.309], [-1.539, 2.177, -2.309], [0.0, 3.265, -2.309], [-3.079, 4.354, -0.77], [-1.539, 5.442, -0.77], [-6.157, 4.354, -0.77], [-4.618, 5.442, -0.77], [0.0, 4.354, -0.77], [-1.539, 1.088, -0.77], [-1.539, 6.531, 0.77], [-3.079, 3.265, 0.77], [-4.618, 6.531, 0.77], [-3.079, 7.619, 0.77], [-1.539, 2.177, 0.77], [0.0, 3.265, 0.77], [-3.079, 4.354, 2.309], [-1.539, 5.442, 2.309], [-6.157, 4.354, 2.309], [-4.618, 5.442, 2.309], [0.0, 4.354, 2.309], [-1.539, 1.088, 2.309], [-1.539, 6.531, 3.848], [-3.079, 3.265, 3.848], [-4.618, 6.531, 3.848], [-3.079, 7.619, 3.848], [-1.539, 2.177, 3.848], [0.0, 3.265, 3.848], [-3.087, 4.352, 5.38], [-1.547, 5.435, 5.388], [-6.15, 4.363, 5.395], [-4.615, 5.456, 5.397], [-0.005, 4.351, 5.393], [-1.541, 1.082, 5.383], [-1.547, 2.172, 6.912], [-3.09, 3.246, 6.902], [-1.549, 6.518, 6.921], [1.548, 2.21, 6.938], [-0.013, 3.269, 6.944], [-3.065, 7.634, 6.951], [-4.574, 5.479, 8.448], [-3.115, 4.32, 8.433], [1.522, 5.425, 8.438], [-1.588, 5.397, 8.464], [-6.128, 4.403, 8.493], [0.006, 4.338, 8.514], [-3.155, 3.148, 9.885], [-1.681, 6.532, 9.935], [-1.558, 2.174, 9.945], [0.011, 3.206, 10.004], [1.301, 1.838, 10.202], [-2.884, 8.479, 10.942], [-3.633, 3.762, 11.572], [-2.908, 5.972, 11.954], [0.027, 3.774, 12.051], [-1.511, 1.571, 12.178], [0.827, 1.522, 13.362], [2.43, 3.806, 13.472], [-0.64, 6.167, 13.386], [-2.2, 3.807, 13.524], [-2.982, 5.997, 14.773], [0.102, 3.817, 14.792], [-4.535, 3.822, 14.834], [-1.445, 1.631, 14.867], [-2.227, 3.802, 16.207], [0.858, 1.642, 16.124], [-0.684, 5.976, 16.181], [2.406, 3.808, 16.182], [-2.998, 5.98, 17.527], [0.096, 3.795, 17.519], [-4.54, 3.807, 17.563], [-1.444, 1.619, 17.554], [-2.23, 3.799, 18.877], [0.858, 1.619, 18.912], [-0.69, 5.983, 18.865], [2.402, 3.796, 18.913], [-3.002, 5.978, 20.275], [0.069, 3.807, 20.227], [-4.528, 3.796, 20.286], [-1.46, 1.623, 20.242], [-2.22, 3.788, 21.598], [0.858, 1.625, 21.66], [-0.682, 5.984, 21.59], [2.394, 3.787, 21.698]]}}], "notes_on_the_results": {"notes": ["the search could add or remove atoms at the chemical potentials given, as if from a reservoir, and the interface energy includes what that gained; had the two crystals been their only source, with pure elements left over, the same cells would give 2.88 J/m², or less if those elements reacted in turn"]}, "run_times": ["structure search with the learned potential PET-MAD, 2 runs (119 to 133 atoms): 580 to 587 s each on 16 vCPUs (AMD EPYC).", "r²SCAN relaxation in our DFT code (133 atoms): 410 s on 16 vCPUs (Intel Xeon).", "r²SCAN single point in our DFT code (133 atoms): 703 s on 16 vCPUs (AMD EPYC)."]}